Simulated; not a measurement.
{"formula": "CeThPu2N4", "space_group": "P2/m", "property": "magnetic ground state among collinear orders", "method": {"name": "r²SCAN", "program": "dft", "known_error": "On compounds of Ce, Yb and the actinides in our tests, it told rightly whether a magnet has a net moment or is an antiferromagnet in 29 of 41, and gave moments to 30 of 43 that have no magnetic order."}, "notes": ["The moments are spins alone, and a site's is that within a sphere whose radius is about 0.4 of its atom's shortest bond.", "A label such as Pu1 counts that element's sites, in the structure's order.", "The values with spin–orbit coupling rest on a further run, with no atom moved and the spins started along c. All the others leave it out. A small change in an actinide's spin doesn't show that the coupling matters little.", "r²SCAN leaves the 4f electron of trivalent Ce at the Fermi level, which can make an insulator a metal. A partly filled 4f shell has several states in r²SCAN, and a calculation can end in one that is up to 0.1 eV per atom above the lowest.", "A partly filled 5f shell has several states in r²SCAN, and a calculation can end in one that is up to 0.1 eV per atom above the lowest, with another gap and another ranking of the magnetic orders. In our tests, r²SCAN's volumes for metals with moments on plutonium ran from 6% too small to 10% too large.", "The moments on plutonium are the spins alone, without the orbital moment, which opposes the spin and is usually as large or larger. The real moments on plutonium, and their order, may be quite different, and in many such metals they vanish. With five 5f electrons plutonium's real moment is about 1 μB at most, and with six it is zero, so a larger spin here doesn't mean a larger real moment.", "The fillings of the 5f orbitals in these states weren't compared, so some of the difference between them may not be a coupling of the spins.", "DFT can miss strong correlation in the 5f bands of plutonium, so the real states at the Fermi level may be quite different.", "r²SCAN can give a metal moments that are too large, or that the real one lacks, and can choose the wrong order.", "The moment on Ce is the spin alone, without the orbital moment, which opposes the spin and is usually larger."], "caution": "Some of these results are doubtful; see the notes after them.", "values": {"magnetic_order": "antiferromagnetic", "kind_of_order_is_decided_in_this_method": true, "net_moment_μB_per_formula_unit": 0.0, "site_moments_μB": {"Ce": [0.46, -0.46], "Pu1": [4.41, -4.41], "Pu2": [4.41, -4.41], "N1": [0.13, -0.13], "N2": [0.16, -0.16, 0.13, -0.13]}, "with_spin_orbit": {"sizes_of_spin_moments_μB": {"Ce": 0.44, "Pu": 4.19, "N": 0.13}}, "without_it_on_the_same_k_points": {"sizes_of_spin_moments_μB": {"Ce": 0.46, "Pu": 4.41, "N": 0.14}}, "list_of_orders": [{"order": "the ground state's order (spins opposed in none of the Pu1–Pu2 pairs at 3.57 Å, none of the Pu1–Pu1 pairs at 6.18 Å, none of the Pu1–Pu2 pairs at 6.18 Å, all at 6.20 Å and all of the Pu1–Pu1 pairs at 6.21 Å)", "energy_meV_per_magnetic_atom": -57}, {"order": "parallel spins (0.6 μB on Ce)", "energy_meV_per_magnetic_atom": 0}, {"order": "spins opposed in half of the Pu1–Pu2 pairs at 3.57 Å, all of the Pu1–Pu1 pairs at 6.18 Å, half of the Pu1–Pu2 pairs at 6.18 Å, half at 6.20 Å and none of the Pu1–Pu1 pairs at 6.21 Å (0.6 μB on Ce)", "energy_meV_per_magnetic_atom": 49}, {"order": "spins opposed in all of the Pu1–Pu2 pairs at 3.57 Å, none of the Pu1–Pu1 pairs at 6.18 Å, all of the Pu1–Pu2 pairs at 6.18 Å, all at 6.20 Å and none of the Pu1–Pu1 pairs at 6.21 Å", "energy_meV_per_magnetic_atom": 120}]}, "structure": {"cell": {"a": 6.176, "b": 3.578, "c": 6.193, "beta": 109.52}, "sites": [["Ce", "1a", 0, 0, 0], ["Th", "1f", 0, 0.5, 0.5], ["Pu", "1e", 0.5, 0.5, 0], ["Pu", "1g", 0.5, 0, 0.5], ["N", "2m", 0.2487, 0, 0.7493], ["N", "2n", 0.2498, 0.5, 0.2503]], "relaxed_in": "r²SCAN", "starting_structure": "a calculated one from the Alexandria database"}, "ground_state": {"method": "r²SCAN", "program": "dft", "energy_above_hull_meV_per_atom": 0}, "notes_on_the_results": {"notes": ["By their coarse meshes of k-points, the list's energies can be several meV off.", "Spins are parallel out to 3.58 Å, and opposed in all of the Pu1–Pu1 pairs at 6.18 Å and in all of the Pu2–Pu2 pairs at 6.18 Å. The spins form alternating (100) layers, 5.8 Å apart.", "This is the lowest state found from 16 collinear starts. The list's distances and energies, per Pu, are from rougher runs with fewer k-points, on the structure relaxed from parallel spins. With the two compared states relaxed and with the full k-points, this state lies 60 meV per Pu below parallel spins. The list leaves out further states, from +50 up.", "In its magnetic order, a distortion shifts atoms by up to 0.02 Å, which is averaged out in the structure that is given. Before that averaging, Pu1 has 6 N (1 at 2.51, 2 at 2.52 and 3 at 2.54 Å); Pu2 has 6 N (2 at 2.51, 1 at 2.52 and 3 at 2.54 Å).", "Spin–orbit coupling takes the ground state's density of states at the Fermi level from 0.27 to 0.52 per eV per atom. So large a change may come from a sharp peak, and is then unreliable."]}}